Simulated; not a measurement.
{"material": "ZrO2 with Na on 6.25% of the cation sites and compensating vacancies on 4.69% of the O sites, stress-free", "series": ["Fluorite oxides with 2 Na on cation sites and 3 anion vacancies, in a cell of 32 formula units, stress-free: the host changes", "ZrO2 with 2 X on cation sites and 3 anion vacancies, in a cell of 32 formula units, stress-free: the element X changes"], "method": "Plane-wave PAW DFT in our DFT code, with static nuclei, in a neutral periodic cell of 32 formula units, Zr30Na2O61. Structures were searched with the learned potential PET-MAD, which also proposed the steps, and relaxed on r²SCAN+rVV10's forces at the k-point (¼, ¼, ¼). Values in r²SCAN, PBEsol and LDA are each relaxed again in that functional, on its own lattice, and HSE06's are single points on the r²SCAN+rVV10 structures. Energies, gaps and charges are taken on four k-points that include Γ, after a search for lower electronic states, which also tries spin in the main method, and in the others if the gap is narrow. A gap is between the last filled and the first empty level there, a defect's included. The smooth cutoff is centred at 570 eV, or 510 eV in HSE06. The cell's edges are free and its angles held, but for the monoclinic phase's own. The polar phase's long axis is a, its polar and spacer layers alternate along b, and its polar axis is c. Space groups are those of the pure oxides. Each phase was tested for a plateau by relaxing its atoms further, towards 0.001 eV/Å, and then its cell if they moved, and any fall of over 0.5 meV per formula unit was kept. The cations are in one fixed quasi-random arrangement. Coordinations are Hoppe's effective ones, with their weighted bond lengths. PET-MAD tried each compensating vacancy or guest anion on each site in turn, separately in each stress-free phase. With several such vacancies that reaches only a few of their arrangements, so a phase's lowest one may lie several to tens of meV per formula unit under the one that is given. The search for the tetragonal phase leans against forms in which Hf and Zr lose their eighth bond, and of two searches for a sevenfold phase, one that keeps it whole is preferred to one that half collapses. Two cells' levels are lined up by the mean electrostatic potential at their O atoms. There is no vibrational, surface or interface energy.", "known_errors": ["The checks against measurements give mean differences, for r²SCAN+rVV10 unless another method is named. Our marks were set beforehand. A value's is in brackets, and changes between compositions or stresses have to be within 50% of their size, with 80% going the right way.", "The polar phase's lattice constants, against measured ones of HfO2 with Ce, Y or Zr and of ZrO2: 0.6% off on 16 values (mark 1%). This met our marks.", "The HSE06 gap, against a film of Hf0.5Zr0.5O2: 6% too high on 1 value (mark 10%). This met our marks.", "The tetragonal phase's energy over the monoclinic's at 0 K, against the heats of that change in hot HfO2 and ZrO2: 28% too high on 2 values (mark 30%); the change is 98% off. This missed our marks.", "Whether the dopants with which one lab found a high remanent polarisation (Y, La, Sr, Ba, Nd, Sm and Er) favour polar over monoclinic HfO2, at 6.25%, more than those with a low one (Al, Ga, In, Mg, Co and Ni): 42 of 42 pairs go the right way. This met our marks. The order within either group wasn't tested.", "Which way HfO2's phases move with more Y, Sr, Ba, Mg or Ce, against experiment: 5 of 6 go the right way. This met our marks. The wrong one is Mg's.", "Other dopants weren't checked, nor the effects of vacancies or strain.", "VASP's r²SCAN+rVV10 differs by 6% on 23 energies (of 36 meV per formula unit on average).", "In undoped crystals, on 33 energies (of 47 meV per formula unit on average), the differences from the RPA are 6% for r²SCAN+rVV10, 33% for r²SCAN, 13% for PBEsol, 35% for LDA and 50% for HSE06.", "A doped cell's stress-free phases are searched twice, the second time harder. So a lower form may remain.", "Another quasi-random arrangement of the dopants changed 84 energies between phases by 24% on average, and 28 meV per formula unit at most."], "energy_over_the_polar_phase_meV_per_formula_unit": {"monoclinic (P2₁/c)": {"r²SCAN+rVV10": -40.1, "r²SCAN": -54.7, "PBEsol": -54.3, "LDA": -44.2, "HSE06": -67.8, "methods_agree_on_the_sign": "yes"}, "antipolar orthorhombic (Pbca)": {"r²SCAN+rVV10": -25.1, "r²SCAN": -22.1, "PBEsol": -21.5, "LDA": -23.4, "HSE06": -19.2, "methods_agree_on_the_sign": "yes"}, "tetragonal (P4₂/nmc)": {"r²SCAN+rVV10": -54.8, "r²SCAN": -47.7, "PBEsol": -51.7, "LDA": -72.6, "HSE06": -47.2, "methods_agree_on_the_sign": "yes"}}, "lowest_of_these": {"r²SCAN+rVV10": "tetragonal", "r²SCAN": "monoclinic", "PBEsol": "monoclinic", "LDA": "tetragonal", "HSE06": "monoclinic"}, "r²SCAN+rVV10_over_the_polar_phase_in_two_other_quasi_random_arrangements_searched_once_meV_per_formula_unit": [{"monoclinic": -27.6, "antipolar": -27.2, "tetragonal": -66.5}, {"monoclinic": -41.5, "antipolar": -30.6, "tetragonal": -79.3}], "changes": {"from": "ZrO2, stress-free", "the monoclinic (P2₁/c) phase's energy over the polar phase's, in meV per formula unit": {"r²SCAN+rVV10": -5.9, "r²SCAN": -4.3, "PBEsol": -1.6, "LDA": -4.7, "HSE06": -5.1, "methods_agree_on_the_sign": "too close to tell"}, "the antipolar orthorhombic (Pbca) phase's energy over the polar phase's, in meV per formula unit": {"r²SCAN+rVV10": -11.3, "r²SCAN": -12.1, "PBEsol": -10.3, "LDA": -10.2, "HSE06": -11.8, "methods_agree_on_the_sign": "yes"}, "the tetragonal (P4₂/nmc) phase's energy over the polar phase's, in meV per formula unit": {"r²SCAN+rVV10": -81.6, "r²SCAN": -78.1, "PBEsol": -77.7, "LDA": -82.7, "HSE06": -78.9, "methods_agree_on_the_sign": "yes"}, "the polar phase's gap, in eV": {"r²SCAN+rVV10": -0.38, "r²SCAN": -0.33, "PBEsol": -0.28, "LDA": -0.34, "HSE06": -0.37, "methods_agree_on_the_sign": "yes"}, "the polar phase's last filled and first empty levels, in eV": {"HSE06": [0.06, -0.31]}}, "phases": {"polar orthorhombic (Pca2₁)": {"search": "PET-MAD relaxed 467 starts, of which 141 kept this phase, and r²SCAN+rVV10 refined 14.", "r²SCAN+rVV10": {"a_b_c_A": [5.246, 5.069, 5.133], "volume_per_cation_site_A3": 34.12, "by_element": {"Na": {"coordination": 5.3, "bond_A": 2.349, "bader_charge_e": 0.88}, "Zr": {"coordination": 6.5, "bond_A": 2.134, "bader_charge_e": 2.68}, "O": {"coordination": 3.3, "bond_A": 2.138, "bader_charge_e": -1.35}}, "mean_anion_shifts_from_fluorite_A": {"tetragonal_along_a": 0.308, "polar_along_c": 0.251, "antipolar_along_c": 0.253}, "rms_shift_from_the_pure_phase_A": 0.21}, "r²SCAN": {"a_b_c_A": [5.262, 5.081, 5.147]}, "PBEsol": {"a_b_c_A": [5.234, 5.06, 5.123]}, "LDA": {"a_b_c_A": [5.187, 5.024, 5.082]}, "gap_eV": {"r²SCAN+rVV10": 4.02, "r²SCAN": 4.07, "PBEsol": 3.59, "LDA": 3.56, "HSE06": 5.15}, "lowest_sites_found": [{"what": "anion vacancy", "bonded_sites": ["Na", "Zr", "Zr", "Zr"], "nearest_dopant_A": 2.3, "nearest_vacancy_A": 2.8}, {"what": "anion vacancy", "bonded_sites": ["Na", "Zr", "Zr"], "nearest_dopant_A": 2.0, "nearest_vacancy_A": 2.8}, {"what": "anion vacancy", "bonded_sites": ["Na", "Zr", "Zr"], "nearest_dopant_A": 2.0, "nearest_vacancy_A": 4.2}]}, "monoclinic (P2₁/c)": {"search": "PET-MAD relaxed 211 starts, of which 210 kept this phase, and r²SCAN+rVV10 refined 6.", "r²SCAN+rVV10": {"a_b_c_A": [5.324, 5.151, 5.211], "angles_deg": [90.0, 90.0, 99.1], "volume_per_cation_site_A3": 35.27, "by_element": {"Na": {"coordination": 5.3, "bond_A": 2.27, "bader_charge_e": 0.87}, "Zr": {"coordination": 6.5, "bond_A": 2.131, "bader_charge_e": 2.67}, "O": {"coordination": 3.4, "bond_A": 2.137, "bader_charge_e": -1.34}}}, "r²SCAN": {"a_b_c_A": [5.343, 5.166, 5.218], "angles_deg": [90.0, 90.0, 99.3]}, "PBEsol": {"a_b_c_A": [5.316, 5.143, 5.202], "angles_deg": [90.0, 90.0, 99.4]}, "LDA": {"a_b_c_A": [5.267, 5.103, 5.166], "angles_deg": [90.0, 90.0, 99.4]}, "gap_eV": {"r²SCAN+rVV10": 3.99, "r²SCAN": 4.04, "PBEsol": 3.58, "LDA": 3.53, "HSE06": 5.1}, "last_filled_and_first_empty_levels'_shifts_from_the_polar_phase_eV": {"HSE06": [0.02, -0.03]}, "lowest_sites_found": [{"what": "anion vacancy", "bonded_sites": ["Na", "Zr", "Zr"], "nearest_dopant_A": 2.1, "nearest_vacancy_A": 4.8}, {"what": "anion vacancy", "bonded_sites": ["Na", "Zr", "Zr"], "nearest_dopant_A": 2.0, "nearest_vacancy_A": 2.9}, {"what": "anion vacancy", "bonded_sites": ["Na", "Zr", "Zr"], "nearest_dopant_A": 2.1, "nearest_vacancy_A": 2.9}]}, "antipolar orthorhombic (Pbca)": {"search": "PET-MAD relaxed 259 starts, of which 211 kept this phase, and r²SCAN+rVV10 refined 10.", "r²SCAN+rVV10": {"a_b_c_A": [5.249, 5.031, 5.134], "volume_per_cation_site_A3": 33.9, "by_element": {"Na": {"coordination": 5.3, "bond_A": 2.337, "bader_charge_e": 0.88}, "Zr": {"coordination": 6.5, "bond_A": 2.135, "bader_charge_e": 2.68}, "O": {"coordination": 3.4, "bond_A": 2.139, "bader_charge_e": -1.35}}}, "r²SCAN": {"a_b_c_A": [5.26, 5.046, 5.148]}, "PBEsol": {"a_b_c_A": [5.24, 5.02, 5.123]}, "LDA": {"a_b_c_A": [5.2, 4.982, 5.081]}, "gap_eV": {"r²SCAN+rVV10": 4.15, "r²SCAN": 4.18, "PBEsol": 3.69, "LDA": 3.68, "HSE06": 5.27}, "last_filled_and_first_empty_levels'_shifts_from_the_polar_phase_eV": {"HSE06": [-0.12, 0.01]}, "lowest_sites_found": [{"what": "anion vacancy", "bonded_sites": ["Na", "Zr", "Zr"], "nearest_dopant_A": 2.1, "nearest_vacancy_A": 2.7}, {"what": "anion vacancy", "bonded_sites": ["Na", "Zr", "Zr"], "nearest_dopant_A": 2.0, "nearest_vacancy_A": 2.7}, {"what": "anion vacancy", "bonded_sites": ["Na", "Zr", "Zr"], "nearest_dopant_A": 2.0, "nearest_vacancy_A": 4.7}]}, "tetragonal (P4₂/nmc)": {"search": "PET-MAD relaxed 243 starts, of which 233 kept this phase, and r²SCAN+rVV10 refined 18.", "r²SCAN+rVV10": {"a_b_c_A": [5.152, 5.097, 5.096], "volume_per_cation_site_A3": 33.46, "by_element": {"Na": {"coordination": 5.4, "bond_A": 2.316, "bader_charge_e": 0.88}, "Zr": {"coordination": 6.7, "bond_A": 2.153, "bader_charge_e": 2.69}, "O": {"coordination": 3.5, "bond_A": 2.158, "bader_charge_e": -1.35}}, "rms_shift_from_the_pure_phase_A": 0.22, "share_of_Hf_and_Zr_with_eight_bonds_of_those_that_vacancies_allow": 0.96}, "r²SCAN": {"a_b_c_A": [5.176, 5.112, 5.118]}, "PBEsol": {"a_b_c_A": [5.135, 5.087, 5.085]}, "LDA": {"a_b_c_A": [5.079, 5.045, 5.043]}, "gap_eV": {"r²SCAN+rVV10": 4.37, "r²SCAN": 4.42, "PBEsol": 3.85, "LDA": 3.79, "HSE06": 5.5}, "last_filled_and_first_empty_levels'_shifts_from_the_polar_phase_eV": {"HSE06": [-0.09, 0.26]}, "lowest_sites_found": [{"what": "anion vacancy", "bonded_sites": ["Na", "Zr", "Zr", "Zr"], "nearest_dopant_A": 2.1, "nearest_vacancy_A": 3.6}, {"what": "anion vacancy", "bonded_sites": ["Na", "Zr", "Zr", "Zr"], "nearest_dopant_A": 2.1, "nearest_vacancy_A": 5.7}, {"what": "anion vacancy", "bonded_sites": ["Na", "Zr", "Zr", "Zr"], "nearest_dopant_A": 2.1, "nearest_vacancy_A": 3.6}]}, "non-polar orthorhombic (Pbcn)": {"search": "PET-MAD relaxed 507 starts, of which 0 kept this phase, and r²SCAN+rVV10 refined 2.", "not_found": "In r²SCAN+rVV10 it relaxed to a structure nearer to the polar phase. It ended 0.23 Å rms from the pure polar phase, with 0 atoms over 0.7 Å from its sites, and 23% of the way to the tetragonal phase. That end lies at -1.0 meV per formula unit from the polar phase."}}, "r²SCAN+rVV10_structure_of_the_polar_phase": {"cell_A": [[10.492, 0.0, 0.0], [0.0, 10.138, 0.0], [0.0, 0.0, 10.266]], "fractional_positions": {"Na": "0.0097 0.9987 0.0056; 0.2411 0.5025 0.2518", "Zr": "0.0148 0.0106 0.4999; 0.9817 0.2358 0.2541; 0.9849 0.2433 0.7531; 0.0112 0.5286 0.9853; 0.0191 0.5091 0.4941; 0.9947 0.7444 0.2492; 0.9877 0.7392 0.7272; 0.2549 0.9836 0.2832; 0.2319 0.0053 0.7549; 0.2501 0.2498 0.9901; 0.2631 0.2442 0.5038; 0.2331 0.5090 0.7460; 0.2630 0.7427 0.9966; 0.2690 0.7327 0.4973; 0.5081 0.0138 0.0036; 0.5163 0.0094 0.5026; 0.4970 0.2399 0.2612; 0.4826 0.2412 0.7529; 0.5094 0.5098 0.9962; 0.5151 0.5129 0.4950; 0.4822 0.7373 0.2441; 0.4837 0.7442 0.7484; 0.7408 0.0087 0.2436; 0.7358 0.0134 0.7493; 0.7699 0.2434 0.0000; 0.7674 0.2434 0.5020; 0.7376 0.5087 0.2509; 0.7312 0.5082 0.7501; 0.7486 0.7424 0.0104; 0.7645 0.7438 0.4976", "O": "0.1224 0.1381 0.3698; 0.1318 0.1454 0.6261; 0.1210 0.1581 0.8780; 0.1322 0.2964 0.1464; 0.1750 0.4044 0.4440; 0.0628 0.4150 0.6828; 0.1808 0.4269 0.9270; 0.1212 0.6499 0.1129; 0.1165 0.6516 0.3781; 0.1334 0.6447 0.6199; 0.1105 0.6523 0.8622; 0.0855 0.9167 0.2100; 0.1847 0.9100 0.4537; 0.0612 0.9144 0.6835; 0.1821 0.8997 0.9165; 0.3718 0.1381 0.1336; 0.3741 0.1156 0.3840; 0.3863 0.1076 0.6302; 0.3640 0.1050 0.8801; 0.4260 0.3501 0.4188; 0.3165 0.3407 0.6824; 0.4212 0.3450 0.9312; 0.3893 0.6140 0.1162; 0.3802 0.6170 0.3780; 0.3830 0.6051 0.6237; 0.3629 0.6118 0.8697; 0.3309 0.8529 0.1578; 0.4145 0.8645 0.3994; 0.3215 0.8424 0.6722; 0.4405 0.8471 0.9209; 0.6348 0.1450 0.1275; 0.6216 0.1416 0.3771; 0.6331 0.1474 0.6260; 0.6096 0.1421 0.8789; 0.5560 0.4075 0.1758; 0.6774 0.4048 0.4209; 0.5668 0.4105 0.6790; 0.6798 0.4105 0.9264; 0.6330 0.6384 0.1280; 0.6205 0.6474 0.3744; 0.6338 0.6441 0.6252; 0.6129 0.6443 0.8764; 0.5793 0.9036 0.1676; 0.6795 0.9072 0.4223; 0.5706 0.9076 0.6709; 0.6968 0.9121 0.9261; 0.8821 0.1158 0.1311; 0.8675 0.1039 0.3786; 0.8838 0.1102 0.6243; 0.8577 0.1219 0.8685; 0.8295 0.3527 0.1727; 0.9280 0.3450 0.4186; 0.8161 0.3462 0.6721; 0.9262 0.3604 0.9199; 0.8808 0.6058 0.1222; 0.8669 0.6089 0.3709; 0.8813 0.6046 0.6213; 0.8683 0.6468 0.8760; 0.8335 0.8486 0.1632; 0.9321 0.8408 0.4350; 0.8188 0.8449 0.6799"}}, "notes_on_the_results": {"doubts": ["Of the Hf and Zr that could have eight bonds in the tetragonal cell, fewer keep them in r²SCAN (69%) than in r²SCAN+rVV10 (96%). So that cell has distorted there, and part of the difference between the functionals is one of structure."]}, "run_times": ["one phase's search with PET-MAD, and its r²SCAN+rVV10 relaxations in our DFT code, 20 runs (93 atoms): 502 to 11,879 s each on 8 vCPUs (AMD EPYC 9755, Intel Xeon).", "tighter r²SCAN+rVV10 relaxations of the phases in our DFT code, 12 runs (93 atoms): 42 to 83 s each on 8 vCPUs (AMD EPYC 9755).", "r²SCAN+rVV10 single points in our DFT code, with a search for lower electronic states and Bader charges (93 atoms): 1,188 s on 8 vCPUs (AMD EPYC 9755).", "the phases, bands and saddle relaxed again in r²SCAN, in our DFT code, with steps from PET-MAD (93 atoms): 228 s on 8 vCPUs (AMD EPYC 9755).", "tighter r²SCAN relaxations of the phases in our DFT code (93 atoms): 226 s on 8 vCPUs (AMD EPYC 9755).", "r²SCAN single points in our DFT code, with a search for lower electronic states (93 atoms): 325 s on 8 vCPUs (AMD EPYC 9755).", "the phases, bands and saddle relaxed again in PBEsol, in our DFT code, with steps from PET-MAD (93 atoms): 152 s on 8 vCPUs (AMD EPYC 9755).", "tighter PBEsol relaxations of the phases in our DFT code (93 atoms): 160 s on 8 vCPUs (AMD EPYC 9755).", "PBEsol single points in our DFT code, with a search for lower electronic states (93 atoms): 74 s on 8 vCPUs (AMD EPYC 9755).", "the phases, bands and saddle relaxed again in LDA, in our DFT code, with steps from PET-MAD (93 atoms): 156 s on 8 vCPUs (AMD EPYC 9755).", "tighter LDA relaxations of the phases in our DFT code (93 atoms): 147 s on 8 vCPUs (AMD EPYC 9755).", "LDA single points in our DFT code, with a search for lower electronic states (93 atoms): 54 s on 8 vCPUs (AMD EPYC 9755).", "HSE06 single points in our DFT code, with a search for lower electronic states (93 atoms): 34 s on one H100.", "r²SCAN+rVV10 single points in our DFT code, with a search for lower electronic states, 2 runs (93 atoms): 169 to 198 s each on 8 vCPUs (AMD EPYC 9755)."]}